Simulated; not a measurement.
{"formula": "PbMoO4", "space_group": "I4_1/a", "property": "the optical frequencies, with the atoms that move in each", "method": {"name": "lattice dynamics at Γ, starting from the crystal as relaxed in PBE", "program": "our DFT code", "run_in": "PBE", "as_run": ["Our DFT code calculated the vibrations at Γ by perturbation theory in PBE, for the relaxed crystal."], "in_general": "The harmonic frequencies at the zone centre of the primitive cell are calculated in the ground state's own method and magnetic order, for a metal or an insulator. They leave out the longitudinal shift, anharmonicity and the rest of the zone, so they can't show that a crystal is stable. Against 15 or more crystals' measurements, r²SCAN's and HSE06's highest frequency was typically 2 or 3% off, more if soft. Our DFT code gives the force constants, or VASP the forces on displaced atoms, from which our own scripts take them. The scripts impose the crystal's symmetry and the acoustic sum rule, and find the modes."}, "notes": ["Our DFT code calculated the vibrations at Γ by perturbation theory in PBE, for the relaxed crystal."], "values": {"lowest_optical_vibration_at_Γ_in_cm⁻¹": 50, "highest_vibration_at_Γ_without_the_longitudinal_shift_in_cm⁻¹": 856}, "structure": {"origin_choice": 2, "cell": {"a": 5.51, "c": 12.313}, "sites": [["Pb", "4a", 0, 0.25, 0.125], ["Mo", "4b", 0, 0.25, 0.625], ["O", "16f", 0.1346, 0.0154, 0.705]], "relaxed_in": "PBE", "starting_structure": "a measured one from the Crystallography Open Database"}, "notes_on_the_results": {"notes": ["Optical vibrations at Γ in cm⁻¹, each with the element that has the largest share of its kinetic energy: 50 (×2, 95% Pb), 52 (43% Pb), 59 (88% Pb), 68 (×2, 37% Pb), 78 (64% Mo), 102 (×2, 49% Mo), 107 (×2, 92% O), 163 (100% O), 180 (×2, 83% O), 209 (100% O), 255 (84% O), 289 (×2, 81% O), 301 (99% O), 303 (100% O), 340 (96% O), 343 (×2, 91% O), 355 (96% O), 367 (100% O), 737 (×2, 76% O), 744 (80% O), 744 (×2, 76% O), 764 (75% O), 854 (100% O), 856 (100% O). In a polar crystal these are the transverse frequencies.", "Each element's frequency in cm⁻¹, if one of its atoms moved in every primitive cell, all in step, with the other atoms held, as a root mean square over sites and directions: Pb 59, Mo 382 and O 462. The root mean square of all the frequencies at Γ, with the three acoustic ones as zero, is 409 cm⁻¹."]}, "run_times": {"this_calculation": ["Our DFT code, PBE DFPT Γ-point phonons with their ground state (12 atoms, 75 k-points): 35 s on 16 vCPUs (Intel Xeon)."]}}